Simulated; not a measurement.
{"formula": "Fe2RhPt5", "space_group": "Pbam", "property": "orbital make-up of the electronic states", "method": {"name": "r²SCAN, with Löwdin's projections of the states", "program": "our DFT code", "known_error": "In our tests on 61 crystals, our DFT code and VASP agreed within 0.05 eV on a centre and 1 point on a share nine times in ten, but another choice of orbitals often changes a share by 10 to 60% of itself, and typically moves a centre by 0.1 eV, or by 0.3 for an early metal's d and 0.7 for a metal's p."}, "notes": ["Our DFT code projects the states on free atoms' orbitals, made orthogonal by Löwdin's method, and our own script averages over energy, so counts and shares are approximate.", "A shell's centre is the mean energy of the middle 80% of its filled states, over all its element's atoms, and its marks are the means around their 10% and 90% points. Its count includes its share of the bonds, so a formally empty shell has one too.", "Energies are from the Fermi level, and states are counted down to −12 eV. A shell may have gaps between its marks, so its centre is a mean and needn't be a level. Weight in a distant band can pull a mark far out, and the centre too.", "Densities of states are of both spins, and are converged to about 5%, except beside narrow peaks and in dips. Those at the Fermi level are averaged over about 0.1 eV, so beside a steep edge they take in its tail.", "The rest of the states lies in shells that aren't named, such as most elements' outer s, or in no orbital, as between the atoms. Most metals' empty p shells aren't projected on, so their neighbours' counts and shares take in part of that weight.", "These states are calculated without spin–orbit coupling, which would split Pt 5d.", "The remaining notes are on the crystal's structure and ground state.", "r²SCAN puts the magnetic metals Cr, Fe and Co too low in energy beside many of their compounds, so one that has been made can seem unstable, most of all where that element is among its competing phases.", "The magnetic orders were compared without spin–orbit coupling, which is strong on Rh, and can change which is lowest.", "r²SCAN can give a metal moments that are too large, or that the real one lacks, and can choose the wrong order."], "structure": {"cell": {"a": 5.483, "b": 10.976, "c": 3.857}, "sites": [["Fe", "4g", 0.2439, 0.1229, 0], ["Rh", "2b", 0, 0, 0.5], ["Pt", "2d", 0, 0.5, 0.5], ["Pt", "4g", 0.2499, 0.8766, 0], ["Pt", "4h", 0.0028, 0.7511, 0.5]], "relaxed_in": "r²SCAN", "starting_structure": "a calculated one from the Alexandria database"}, "values": {"filled_shells": {"Fe 3d": {"electrons_per_atom": 6.4, "centre_eV": -4.11, "lower_mark_eV": -6.1, "upper_mark_eV": -1.4}, "Rh 4d": {"electrons_per_atom": 8.3, "centre_eV": -2.74, "lower_mark_eV": -5.7, "upper_mark_eV": -0.8}, "Pt 5d": {"electrons_per_atom": 9.0, "centre_eV": -3.74, "lower_mark_eV": -6.3, "upper_mark_eV": -1.2}}, "states_at_the_fermi_level_per_eV_per_atom": 0.63, "mean_states_per_eV_per_atom_in_ranges_from_the_fermi_level": {"−1.5 to 0 eV": 0.91, "−0.3 to 0 eV": 0.64, "0 to 0.3 eV": 0.7, "0 to 1.5 eV": 0.97}, "shares_at_the_fermi_level_percent": {"Pt 5d": 54, "Fe 3d": 18, "Rh 4d": 16, "the rest": 12}, "states_at_the_fermi_level_per_eV_per_atom_of_its_element": {"Fe 3d": 0.46, "Rh 4d": 0.83, "Pt 5d": 0.54}}, "ground_state": {"method": "r²SCAN", "program": "our DFT code", "energy_above_hull_meV_per_atom": 1, "magnetic_order": "ferromagnetic"}, "notes_on_the_results": {"notes": ["Within 1.5 eV of the Fermi level the density of states, per eV and atom and averaged over about 0.1 eV, is highest (1.56) at the lower end of that range. Within 1.5 eV of the Fermi level it is lowest (0.36) at the upper end of that range."]}, "run_times": {"this_property": ["Our DFT code, r²SCAN single point with density of states (16 atoms, 252 k-points, 1,224-point k-mesh for the density of states, spin-polarised): 2.3 min on 16 vCPUs (AMD EPYC)."]}}